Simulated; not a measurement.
{"formula": "CaTiSiO5", "space_group": "C2/c", "property": "point defect", "of": {"defect": "Ti on Ca's site"}, "method": {"name": "HSE06 supercell at one k-point, with the atoms held where r²SCAN left them after a search in PBEsol, and corrected for its size", "program": "VASP 6.6.1, with our DFT code for the band gap and the permittivities, and pydefect 0.10.1 for the correction"}, "notes": ["Charges from +2 to 0 were calculated, in a supercell of 80 atoms whose images lie 9.9 Å apart. There, at one mean-value k-point, away from Γ, VASP relaxed 13 defect structures with PBEsol, and then, with r²SCAN, the best at each charge that the defect held. A relaxation stops, often at its first step in the second functional, once it is predicted to gain under 4 meV more in the first or 8 meV in the second, and that gain is counted. One that runs out of steps may have up to 50 meV left. The size correction (after Kumagai and Oba) uses a static permittivity of 13 to 191 by axis.", "The remaining notes are on the crystal's structure and ground state.", "A measured crystal that otherwise matches it is reported with a distortion to a lower symmetry, which the calculated one lacks.", "In a wide-gap oxide of Ti, V, Nb, Ta, Mo or W, the gap in r²SCAN is typically 0 to 15% below the measured edge of absorption, by our tests."], "caution": "Some of these results are doubtful; see the notes after them.", "structure": {"cell": {"a": 6.574, "b": 8.697, "c": 7.038, "beta": 113.81}, "sites": [["Ca", "4e", 0, 0.3296, 0.25], ["Ti", "4a", 0, 0, 0], ["Si", "4e", 0, 0.681, 0.25], ["O", "4e", 0, 0.0702, 0.25], ["O", "8f", 0.1013, 0.2125, 0.6169], ["O", "8f", 0.1853, 0.4352, 0.9102]], "relaxed_in": "r²SCAN", "starting_structure": "a calculated one from the Materials Project"}, "values": {"stable_charges": null, "transition_levels": null}, "ground_state": {"method": "r²SCAN", "program": "our DFT code", "energy_above_hull_meV_per_atom": 0, "magnetic_order": "none"}, "notes_on_the_results": {"notes": ["VASP then ran HSE06 on three of the defect's structures and on the perfect cell, with the atoms held. Those are the states that were stable in r²SCAN or might become so, with any other spin that lay lowest in PBEsol but that neither of the two could hold, and the hybrid hasn't tested any other charge. The valence-band top is the perfect cell's highest level, moved by r²SCAN's step from its k-point to the true top, and the gap of 4.7 eV is HSE06's by our DFT code.", "Its levels in HSE06 aren't settled, since not every run finished soundly.", "Counting from the valence-band top, the study from r²SCAN's energies, in the same gap, has (+2/+1) at 2.95 eV; (+1/0) at 4.69 eV.", "These further numbers aren't settled. By HSE06's own states, at +2 and +1, (+2/+1) lies 2.06 eV below the conduction-band bottom."], "on_the_method": {"known_error": "This sort of defect wasn't checked systematically, but donors' levels deeper than 0.1 eV were 0.3 eV from measured ones on average, and anion vacancies' 0.5 eV."}}, "run_times": {"this_property": ["Our DFT code, r²SCAN single point (16 atoms, 48 k-points): 8 s on 4 vCPUs (AMD EPYC).", "Our DFT code, HSE06 single point with band energies (16 atoms, 30 k-points, bands at 5 k-points): 61 s on 16 vCPUs (AMD EPYC).", "Our DFT code, r²SCAN single point with band energies (16 atoms, 120 k-points, bands at 4 k-points): 12 s on 4 vCPUs (AMD EPYC).", "Our DFT code, r²SCAN DFPT Γ-point phonons, permittivity and Born charges with their ground state (16 atoms, 48 k-points, further k-points of its own for the field's response): 27 s on 16 vCPUs (AMD EPYC).", "Our DFT code, r²SCAN DFPT Γ-point phonons with their ground state (16 atoms, 245 k-points): 56 s on 16 vCPUs (AMD EPYC).", "pydefect, finite-size charge corrections, 10 runs: 3 to 4 s each on 4 vCPUs (AMD EPYC), summing to 37 s.", "Its runs, timed or not, include those on the perfect crystal, and the semilocal search for the defect's structures."]}}